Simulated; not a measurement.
{"formula": "ZrTiC2", "space_group": "R-3m", "property": "optical response and colour of a metal", "method": {"name": "r²SCAN", "program": "dft", "known_error": "In our tests on 21 metals, its reflectance near 633 nm missed the measured one by 4 percentage points in the median, but by 19 to 28 in copper, TiN and AuAl₂, and in an earlier test by 38 in VN."}, "notes": ["The spectrum is that of independent particles, without local fields or spin–orbit coupling. The free electrons' damping isn't calculated, but taken as 0.1 eV. The transitions between bands are smeared by 0.1 eV, and their lifetimes, which would smooth peaks and dips, are left out.", "A reflectance is a flat surface's at normal incidence, and the colour is that of its mirror reflection in daylight. They and ε are means over polarisations. The film is free-standing and has that mean ε, and the sunlight is AM1.5G. The sphere is far smaller than the wavelength, and a value for a range is a mean over photon energy.", "The lowest plasmon is taken as the first energy at which ε₁ rises through zero with an ε₂ under 2, or under 5 if that zero is sharp. The strongest peak of energy loss can lie far higher. Over 8 eV ε₁ often grazes zero, so the plasmon can be many eV wide, and another zero could have counted. Its energy hasn't been tested against measurement."], "caution": "The crystal's structure or ground state is in some doubt; see the notes after the results.", "values": {"unscreened_plasma_energy_of_free_electrons_eV": 3.58, "least_unscreened_plasma_energy_over_polarisations_eV": 3.51, "polarisation_of_plasmon_and_onset": "none, as they are those of the mean ε", "lowest_plasmon_eV": 16.54, "interband_onset_eV": null, "reflectance_percent": {"450 nm": 42, "550 nm": 44, "633 nm": 46, "650 nm": 47}, "permittivity_at_633_nm": {"ε1": 5.2, "ε2": 16}, "interband_ε2": {"0.5 eV": 33, "0.75 eV": 33, "1 eV": 26, "1.25 eV": 21, "1.5 eV": 18, "2 eV": 16, "3 eV": 13, "5 eV": 10}, "colour_CIELAB": {"L*": 73, "a*": 1, "b*": 3, "C*": 3}, "sunlight_absorbed_by_an_opaque_piece_percent": 50, "daylight_through_a_10_nm_film_percent": 29, "width_of_hyperbolic_range_eV": 0.0, "absorption_of_a_small_sphere_in_water_um2_per_um3": {"400 to 700 nm": 13, "700 to 1350 nm": 6.2}, "mean_interband_ε2_from_800_to_2500_nm": 26}, "structure": {"cell": {"a": 3.209, "c": 15.635}, "sites": [["Zr", "3a", 0, 0, 0], ["Ti", "3b", 0, 0, 0.5], ["C", "6c", 0, 0, 0.2448]], "relaxed_in": "r²SCAN", "starting_structure": "a calculated one from the Materials Project"}, "ground_state": {"method": "r²SCAN", "program": "dft", "energy_above_hull_meV_per_atom": 64, "magnetic_order": "none"}, "notes_on_the_results": {"notes": ["The free electrons' plasma energy is 3.58 eV (3.5 across c and 3.7 along c). The mean ε₁ first rises through zero at 0.90 eV, but with an ε₂ of 30 that is too damped to count as a plasmon. The lowest zero that is sharp, or has little loss, is the plasmon at 16.54 eV.", "Up to 8 eV, the mean ε₂ of the transitions between bands has a local peak of 35 at 0.6 eV. It is already over 1 at 0.3 eV, the lowest energy that is looked at, so no onset is given. A clear window, in which it stays under 1 just above the plasmon, is looked for only where the plasmon lies under 5 eV.", "The absorption of a small sphere of it in water has no strong, clear peak between 0.5 and 5 eV, but rises to 43 μm² per μm³ by 5 eV. The sphere's plasmon needs ε₁ near −3.5 and a small ε₂.", "From 6.52 eV to 7.16 eV, ε₁ is negative for one polarisation and positive for another, and that is the widest of several such stretches. But to count as hyperbolic it has to be larger in size than ε₂ in both, and no such range is 0.05 eV wide. Within that stretch it comes nearest at 6.92 eV, where ε is −1.4 + 7.3i across c and 0.81 + 7.7i along c.", "The remaining notes are on the crystal's structure and ground state.", "Learned potentials relaxed some other structures of this formula and put them higher, and DFT didn't calculate them, so one may still be lower."]}, "run_times": {"this_property": ["r²SCAN single point with independent-particle optics (4 atoms, 1,372 k-points, 26 empty bands): 11 min on 4 vCPUs (AMD EPYC)."]}}